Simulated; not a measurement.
{"formula": "CaLa9Cr5Ti5O30", "space_group": "P1", "property": "effective masses", "method": {"name": "r²SCAN+U without spin–orbit coupling or phonons, as the bare bands' conductivity masses, averaged over each edge's carriers at 300 K", "program": "The DFT code and BoltzTraP2 26.3.1"}, "notes": ["A carrier's mass is the harmonic mean over directions.", "The distance to the next band is the least at one k-point, among the states within 0.1 eV of the edge.", "A density-of-states mass is that of one band with both spins which would hold as many carriers.", "The moments are held in their order, which a real crystal may have lost at 300 K. Another order, even of nearly the same energy, can halve or double a heavy mass.", "Values are capped at 50 mₑ. A heavier mass is only rough, and the interpolation's noise can make it far too light.", "These masses can depend strongly on the U, and with the same U two codes differed by a quarter in one of our tests. Real carriers in such a crystal may hop as small polarons, which are left out.", "Coordinates of k are in the reciprocal axes of the conventional cell.", "The remaining notes are on the crystal's structure and ground state.", "In our tests on oxides, the gap in r²SCAN with a U missed measured ones by 0.5 eV on average, and was about as often too wide as too narrow.", "r²SCAN+U can choose the wrong magnetic order, or give one to a crystal that really has none."], "caution": "Some of these results are doubtful; see the notes after them.", "values": {"electron_mass_mₑ": 21, "electron_masses_by_direction_mₑ": {"at 8° from a": 12, "at 8° from b": 22, "normal to the ab plane": "over 50"}, "electron_density_of_states_mass_mₑ": 6.7, "effective_density_of_conduction_states_at_300_K_per_cm3": 4.3e+20, "conduction_bottom_at": "Γ", "distance_to_the_next_conduction_band_of_its_spin_eV": 0.04, "distance_to_the_conduction_bottom_of_the_other_spin_eV": 0.03, "hole_mass_mₑ": 6.4, "hole_masses_by_direction_mₑ": {"along a": 2.3, "at 14° from the normal to the ac plane": 42, "at 2° from the normal to the ab plane": "over 50"}, "hole_density_of_states_mass_mₑ": 5.0, "effective_density_of_valence_states_at_300_K_per_cm3": 2.8e+20, "valence_top_at": "zone-boundary point k = (0.5, 0, 0.5)", "distance_to_the_next_valence_band_of_its_spin_eV": 0.03, "distance_to_the_valence_top_of_the_other_spin_eV": 0.02}, "structure": {"cell": {"a": 5.534, "b": 9.611, "c": 12.336, "alpha": 75.16, "beta": 77.86, "gamma": 73.96}, "sites": [["Ca", "1a", -0.0164, 0.0033, 0.0047], ["La", "1a", 0.0061, 0.4969, 0.4977], ["La", "1a", 0.205, 0.8963, 0.6955], ["La", "1a", 0.1928, 0.3958, 0.2028], ["La", "1a", 0.4075, 0.2936, 0.8992], ["La", "1a", 0.3906, 0.8012, 0.4028], ["La", "1a", 0.6, 0.204, 0.5978], ["La", "1a", 0.6038, 0.6881, 0.0974], ["La", "1a", 0.7993, 0.5971, 0.7973], ["La", "1a", 0.8038, 0.0949, 0.2986], ["Cr", "1a", 0.1991, 0.1481, 0.4504], ["Cr", "1a", 0.4, 0.5498, 0.6481], ["Cr", "1a", 0.5985, 0.4457, 0.35], ["Cr", "1a", 0.7983, 0.8487, 0.5498], ["Cr", "1a", 0.8031, 0.3429, 0.0484], ["Ti", "1a", -0.001, 0.7475, 0.2479], ["Ti", "1a", 0.0015, 0.2457, 0.751], ["Ti", "1a", 0.199, 0.648, 0.9485], ["Ti", "1a", 0.4012, 0.0466, 0.1473], ["Ti", "1a", 0.5952, 0.9471, 0.8512], ["O", "1a", 0.0658, 0.4581, 0.9832], ["O", "1a", 0.0643, 0.1685, 0.1108], ["O", "1a", 0.1275, 0.2279, 0.5898], ["O", "1a", 0.0696, 0.661, 0.1065], ["O", "1a", 0.144, 0.4317, 0.7119], ["O", "1a", 0.1327, 0.7225, 0.5879], ["O", "1a", 0.2637, 0.8569, 0.1873], ["O", "1a", 0.269, 0.5654, 0.3107], ["O", "1a", 0.3282, 0.6282, 0.7881], ["O", "1a", 0.2618, 0.0675, 0.3131], ["O", "1a", 0.35, 0.1189, 0.7825], ["O", "1a", 0.3301, 0.8385, 0.9138], ["O", "1a", 0.4645, 0.976, 0.5117], ["O", "1a", 0.4614, 0.2654, 0.3846], ["O", "1a", 0.541, 0.0243, 0.9839], ["O", "1a", 0.4717, 0.471, 0.5079], ["O", "1a", 0.5479, 0.5178, 0.984], ["O", "1a", 0.5365, 0.2333, 0.1137], ["O", "1a", 0.6592, 0.6697, 0.5811], ["O", "1a", 0.6602, 0.3802, 0.7106], ["O", "1a", 0.7334, 0.4242, 0.1896], ["O", "1a", 0.6702, 0.8652, 0.71], ["O", "1a", 0.7305, 0.9263, 0.1867], ["O", "1a", 0.7369, 0.627, 0.3149], ["O", "1a", 0.8563, 0.0624, 0.7786], ["O", "1a", 0.8516, 0.7716, 0.909], ["O", "1a", 0.9212, 0.8287, 0.393], ["O", "1a", 0.8769, 0.2627, 0.9087], ["O", "1a", 0.9409, 0.0274, 0.5188], ["O", "1a", 0.9324, 0.3203, 0.391]], "relaxed_in": "r²SCAN+U (U = 1 eV on Cr and 1.4 eV on Ti)", "starting_structure": "a calculated one from the Materials Project"}, "ground_state": {"method": "r²SCAN+U", "program": "dft", "energy_above_hull_meV_per_atom": 17, "magnetic_order": "ferrimagnetic", "kind_of_order_is_decided_in_this_method": false}, "notes_on_the_results": {"notes": ["Electrons, whose edge lies at Γ: 11.5 mₑ at 8° from a, 21.7 at 8° from b and 92 normal to the ab plane, with a harmonic mean of 20.9. Their density-of-states mass, that of one band with both spins which would hold as many carriers as all their valleys do, is 6.68 mₑ. At the edge's own wavevector, the next band of its spin lies 0.06 eV higher. Among the states within 0.1 eV of the edge, that vertical distance falls to about 0.04 eV. The other spin's edge lies about 0.03 eV higher.", "Holes, whose edge lies at the zone-boundary point k = (0.5, 0, 0.5): 2.29 mₑ along a, 41.7 at 14° from the normal to the ac plane and 180 at 2° from the normal to the ab plane, with a harmonic mean of 6.43. Their density-of-states mass, that of one band with both spins which would hold as many carriers as all their valleys do, is 5.00 mₑ. At the edge's own wavevector, the next band of its spin lies 0.11 eV lower. Among the states within 0.1 eV of the edge, that vertical distance falls to about 0.03 eV. The other spin's edge lies about 0.02 eV lower.", "The gap of these bands, 0.92 eV, is well under HSE06's, 1.65, but HSE06 can overstate the gaps of such compounds, so either may be the nearer.", "The remaining notes are on the crystal's structure and ground state.", "The lowest calculated mixture of competing phases rests on the fitted energy of Cr, with which that metal's compounds are usually off by 0.1 eV for each of its atoms, and seldom by over 0.3. Alloys and other metal-rich compounds of Cr are left out in r²SCAN+U, and one of them might lower the mixture.", "The magnetic order is undecided, since the lowest states are too close to rank with confidence."], "on_the_method": {"known_error": "We have no test on magnets or on bands as narrow as its electrons' and holes', whose masses depend strongly on the functional and the U, and whose real carriers often hop as small polarons."}}, "run_times": {"this_property": ["r²SCAN+U single point with band energies, 7 runs (50 atoms, 80 k-points, spin-polarised): from 6.4 min to 24 min (both of those: bands at 160 k-points) on 16 vCPUs, summing to 90 min.", "BoltzTraP2, band interpolation and Boltzmann transport (50 atoms, 15 bands, 313 irreducible k-points): 5 s on 4 vCPUs (AMD EPYC).", "Together these used 24 vCPU-hours."]}}